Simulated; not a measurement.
{"formula": "CaTiGe2O7", "space_group": "C2", "property": "second-order optical susceptibility", "method": {"name": "r²SCAN perturbation theory to third order, for the electrons at low frequency with the ions held", "program": "The DFT code, with our own scripts for the figures over directions", "known_error": "In our tests on 17 crystals with gaps over 1.5 eV in r²SCAN, a main entry was typically 15% from the one measured with infrared light and at worst 3 times it, in NaNO₂, and small entries were far rougher."}, "notes": ["The response has local fields but no excitons, and keeps r²SCAN's own gap, which is about 3.6 eV on its k-mesh, though a mesh can miss the band edges.", "d is half of χ⁽²⁾, in Voigt's notation with x along a, y along b and z normal to both. Symmetry, and Kleinman's at low frequency, gives the entries that aren't listed, and all change sign in the inverted crystal.", "A powder's d is Kurtz and Perry's root mean square over orientations, which ignores phase matching. The largest d is a size, without its sign.", "Miller's ratio is the powder's d over the cube of the mean linear susceptibility.", "The remaining notes are on the crystal's structure and ground state.", "In a wide-gap oxide of Ti, V, Nb, Ta, Mo or W, the gap in r²SCAN is typically 0 to 15% below the measured edge of absorption, by our tests."], "caution": "The crystal's structure or ground state is in some doubt; see the notes after the results.", "structure": {"cell": {"a": 6.869, "b": 8.44, "c": 4.776, "beta": 100.44}, "sites": [["Ca", "2a", 0, 0, 0], ["Ti", "2a", 0, 0.5968, 0], ["Ge", "4c", 0.2222, 0.2732, 0.4259], ["O", "2b", 0, 0.1869, 0.5], ["O", "4c", 0.1097, 0.7848, 0.2598], ["O", "4c", 0.1705, 0.4493, 0.2317], ["O", "4c", 0.2182, 0.6253, 0.8014]], "relaxed_in": "r²SCAN", "starting_structure": "a calculated one from the Alexandria database"}, "values": {"powder_d_pm_per_V": 2.87, "largest_d_with_pump_and_harmonic_polarised_alike_pm_per_V": 4.94, "light_polarised_for_that_d": "at θ = 46° from z and φ = 128° from x", "d_pm_per_V": {"d14": -2.78, "d23": 2.6, "d22": -0.4, "d16": -0.08}, "refractive_indices_for_light_polarised": {"at θ = 39° from z and φ = 180° from x": 1.954, "along b": 1.964, "at θ = 51° from z and φ = 0° from x": 2.001}, "miller_ratio_pm_per_V": 0.118}, "ground_state": {"method": "r²SCAN", "program": "dft", "energy_above_hull_meV_per_atom": 29, "magnetic_order": "none"}, "notes_on_the_results": {"notes": ["The remaining notes are on the crystal's structure and ground state.", "In a separate calculation of its elastic constants at 0 K, a strain lowered the structure's energy, so it came out mechanically unstable. These values are for it undistorted."]}, "run_times": {"this_property": ["r²SCAN DFPT Raman tensors and χ⁽²⁾ with their ground state (11 atoms, 36 k-points, 4×4×4 k-mesh for the density and further k-points of its own for the field's response): 1.8 min on 16 vCPUs (Intel Xeon)."]}}